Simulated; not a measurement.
{"formula": "C18H16AuCl2N2P", "space_group": "P-1", "property": "electric field gradients and quadrupole couplings", "method": {"name": "r²SCAN+rVV10", "program": "dft", "known_error": "These runs use's own PAW data, which differ from the ground state's."}, "notes": ["The gradients are for atoms at rest. Vzz is the tensor's principal value of largest size. A coupling is the size of eQVzz/h, for the isotope's tabulated quadrupole moment Q (Stone, IAEA, INDC(NDS)-0833, 2021). A site's number counts its element's sites in the structure's order.", "Spin–orbit coupling is left out, which can move the gradients at and beside Au. In our tests it moved some heavy elements' by next to nothing, and Bi's in Bi₂Se₃ by over half.", "Our tests had no ²H, and no ¹⁴N in a molecule. Where water or a CH₃, NH₃ or NH₄ group turns, a measured coupling is an average, and can be far smaller.", "The remaining notes are on the crystal's structure and ground state.", "In a crystal of molecules, the gap in r²SCAN+rVV10 was typically 35 to 45% narrower than by G₀W₀ in our tests."], "caution": "Some of these results are doubtful; see the notes after them.", "values": {"sites": {"N1": {"Vzz_1e21_V_per_m2": -8.96, "asymmetry": 0.38, "isotope": "14N", "quadrupole_coupling_size_MHz": 4.43, "highest_NQR_line_MHz": 3.75}, "N2": {"Vzz_1e21_V_per_m2": -7.7, "asymmetry": 0.1, "isotope": "14N", "quadrupole_coupling_size_MHz": 3.8, "highest_NQR_line_MHz": 2.95}, "H1": {"Vzz_1e21_V_per_m2": 2.82, "asymmetry": 0.06, "isotope": "2H", "quadrupole_coupling_size_MHz": 0.195, "highest_NQR_line_MHz": 0.149}, "H2": {"Vzz_1e21_V_per_m2": 2.54, "asymmetry": 0.07, "isotope": "2H", "quadrupole_coupling_size_MHz": 0.176, "highest_NQR_line_MHz": 0.135}, "H3": {"Vzz_1e21_V_per_m2": 2.61, "asymmetry": 0.07, "isotope": "2H", "quadrupole_coupling_size_MHz": 0.18, "highest_NQR_line_MHz": 0.138}, "H4": {"Vzz_1e21_V_per_m2": 2.73, "asymmetry": 0.26, "isotope": "2H", "quadrupole_coupling_size_MHz": 0.189, "highest_NQR_line_MHz": 0.154}, "H5": {"Vzz_1e21_V_per_m2": 2.51, "asymmetry": 0.07, "isotope": "2H", "quadrupole_coupling_size_MHz": 0.173, "highest_NQR_line_MHz": 0.133}, "H6": {"Vzz_1e21_V_per_m2": 2.78, "asymmetry": 0.07, "isotope": "2H", "quadrupole_coupling_size_MHz": 0.192, "highest_NQR_line_MHz": 0.147}, "H7": {"Vzz_1e21_V_per_m2": 2.75, "asymmetry": 0.06, "isotope": "2H", "quadrupole_coupling_size_MHz": 0.19, "highest_NQR_line_MHz": 0.145}, "H8": {"Vzz_1e21_V_per_m2": 2.73, "asymmetry": 0.07, "isotope": "2H", "quadrupole_coupling_size_MHz": 0.189, "highest_NQR_line_MHz": 0.145}, "H9": {"Vzz_1e21_V_per_m2": 2.74, "asymmetry": 0.06, "isotope": "2H", "quadrupole_coupling_size_MHz": 0.189, "highest_NQR_line_MHz": 0.145}, "H10": {"Vzz_1e21_V_per_m2": 2.6, "asymmetry": 0.09, "isotope": "2H", "quadrupole_coupling_size_MHz": 0.18, "highest_NQR_line_MHz": 0.139}, "H11": {"Vzz_1e21_V_per_m2": 2.67, "asymmetry": 0.06, "isotope": "2H", "quadrupole_coupling_size_MHz": 0.184, "highest_NQR_line_MHz": 0.141}, "H12": {"Vzz_1e21_V_per_m2": 2.61, "asymmetry": 0.08, "isotope": "2H", "quadrupole_coupling_size_MHz": 0.181, "highest_NQR_line_MHz": 0.139}, "H13": {"Vzz_1e21_V_per_m2": 2.74, "asymmetry": 0.1, "isotope": "2H", "quadrupole_coupling_size_MHz": 0.189, "highest_NQR_line_MHz": 0.147}, "H14": {"Vzz_1e21_V_per_m2": 2.73, "asymmetry": 0.05, "isotope": "2H", "quadrupole_coupling_size_MHz": 0.189, "highest_NQR_line_MHz": 0.144}, "H15": {"Vzz_1e21_V_per_m2": 2.73, "asymmetry": 0.06, "isotope": "2H", "quadrupole_coupling_size_MHz": 0.189, "highest_NQR_line_MHz": 0.145}, "H16": {"Vzz_1e21_V_per_m2": 2.74, "asymmetry": 0.05, "isotope": "2H", "quadrupole_coupling_size_MHz": 0.189, "highest_NQR_line_MHz": 0.144}, "Au": {"Vzz_1e21_V_per_m2": -57.1, "asymmetry": 0.13, "Vzz_axis": "along its bonds to Cl and P", "isotope": "197Au", "quadrupole_coupling_size_MHz": 755, "highest_NQR_line_MHz": 378}, "C1": {"Vzz_1e21_V_per_m2": 3.32, "asymmetry": 0.11}, "C2": {"Vzz_1e21_V_per_m2": 3.45, "asymmetry": 0.14}, "C3": {"Vzz_1e21_V_per_m2": 2.05, "asymmetry": 0.91}, "C4": {"Vzz_1e21_V_per_m2": 3.23, "asymmetry": 0.17}, "C5": {"Vzz_1e21_V_per_m2": 3.53, "asymmetry": 0.08}, "C6": {"Vzz_1e21_V_per_m2": 2.42, "asymmetry": 0.8}, "C7": {"Vzz_1e21_V_per_m2": 3.01, "asymmetry": 0.13}, "C8": {"Vzz_1e21_V_per_m2": 3.56, "asymmetry": 0.1}, "C9": {"Vzz_1e21_V_per_m2": 3.55, "asymmetry": 0.04}, "C10": {"Vzz_1e21_V_per_m2": 2.96, "asymmetry": 0.62}, "C11": {"Vzz_1e21_V_per_m2": 2.16, "asymmetry": 0.83}, "C12": {"Vzz_1e21_V_per_m2": 3.08, "asymmetry": 0.16}, "C13": {"Vzz_1e21_V_per_m2": 2.1, "asymmetry": 0.9}, "C14": {"Vzz_1e21_V_per_m2": 2.28, "asymmetry": 0.31}, "C15": {"Vzz_1e21_V_per_m2": 3.34, "asymmetry": 0.91}, "C16": {"Vzz_1e21_V_per_m2": 3.47, "asymmetry": 0.17}, "C17": {"Vzz_1e21_V_per_m2": 3.3, "asymmetry": 0.08}, "C18": {"Vzz_1e21_V_per_m2": 3.39, "asymmetry": 0.12}, "P": {"Vzz_1e21_V_per_m2": -5.31, "asymmetry": 0.08}, "Cl1": {"Vzz_1e21_V_per_m2": 14.9, "asymmetry": 0.12, "isotope": "35Cl", "quadrupole_coupling_size_MHz": 29.5, "highest_NQR_line_MHz": 14.8}, "Cl2": {"Vzz_1e21_V_per_m2": 35.0, "asymmetry": 0.07, "isotope": "35Cl", "quadrupole_coupling_size_MHz": 69.2, "highest_NQR_line_MHz": 34.6}}}, "structure": {"cell": {"a": 8.987, "b": 9.762, "c": 11.22, "alpha": 102.45, "beta": 110.83, "gamma": 96.27}, "sites": [["N", "2i", 0.1137, 0.1934, 0.0458], ["N", "2i", 0.1595, 0.9887, 0.9322], ["H", "2i", 0.0318, 0.7217, 0.5282], ["H", "2i", 0.0059, 0.3587, 0.1012], ["H", "2i", 0.0165, 0.3996, 0.3161], ["H", "2i", 0.0282, 0.1253, 0.0579], ["H", "2i", 0.1172, 0.3948, 0.0061], ["H", "2i", 0.1591, 0.883, 0.4677], ["H", "2i", 0.1648, 1.0068, 0.2986], ["H", "2i", 0.2092, 0.6362, 0.4461], ["H", "2i", 0.1821, 0.1714, 0.6077], ["H", "2i", 0.2117, 0.8054, 0.8369], ["H", "2i", 0.2279, 0.8861, 0.1098], ["H", "2i", 0.2816, 0.6419, 0.088], ["H", "2i", 0.3094, 0.3295, 0.9506], ["H", "2i", 0.4501, 0.2035, 0.8228], ["H", "2i", 0.4483, 0.1875, 0.5848], ["H", "2i", 0.5, 0.3149, 0.4306], ["Au", "2i", 0.4731, 0.5529, 0.7856], ["C", "2i", 0.0844, 0.2846, 0.4626], ["C", "2i", 0.1121, 0.3537, 0.3744], ["C", "2i", 0.1156, 0.3432, 0.0833], ["C", "2i", 0.1827, 0.8286, 0.3832], ["C", "2i", 0.187, 0.8988, 0.2889], ["C", "2i", 0.1893, 0.133, 0.9684], ["C", "2i", 0.2117, 0.69, 0.3715], ["C", "2i", 0.2046, 0.2245, 0.5384], ["C", "2i", 0.2223, 0.8309, 0.1826], ["C", "2i", 0.2356, 0.9216, 0.862], ["C", "2i", 0.2463, 0.6215, 0.2647], ["C", "2i", 0.252, 0.6932, 0.1705], ["C", "2i", 0.2622, 0.3644, 0.3622], ["C", "2i", 0.2921, 0.2141, 0.9279], ["C", "2i", 0.3427, -0.0053, 0.8228], ["C", "2i", 0.3698, 0.1436, 0.8548], ["C", "2i", 0.3541, 0.2347, 0.5267], ["C", "2i", 0.3832, 0.3054, 0.4394], ["P", "2i", 0.2921, 0.4441, 0.2394], ["Cl", "2i", 0.2385, 0.5347, 0.828], ["Cl", "2i", 0.4392, 0.8999, 0.7333]], "relaxed_in": "r²SCAN+rVV10", "starting_structure": "a measured one from the Crystallography Open Database"}, "ground_state": {"method": "r²SCAN+rVV10", "program": "dft", "energy_above_hull_meV_per_atom": 232, "magnetic_order": "none"}, "notes_on_the_results": {"notes": ["By Löwdin's projections in the DFT code, Au's d orbitals hold 9.66 electrons, and dxy + dx²−y² − (dxz + dyz)/2 − dz² is +0.26, with z along the axis of Vzz. These counts move charge from anions to cations, so they compare only between sites with like neighbours, and to about 0.03 electron. A positive imbalance makes Vzz more positive, but uneven p orbitals, which aren't counted, often outweigh it.", "The gradient at Au is less sure than the known error says. Those of linear gold(I) were 11 to 38% too small, and those of square-planar gold(III) up to 1.9 mm/s off, most of all where the measured one is near zero.", "Where the asymmetry is near 1, Vzz's sign and axis say little.", "The remaining notes are on the crystal's structure and ground state.", "Its volume ends 6% smaller than in the measured structure from which it began. The calculation leaves out thermal and zero-point expansion."]}, "run_times": {"this_property": ["r²SCAN+rVV10 single point with electric field gradients (80 atoms, 48 k-points): 2.5 min on 4 vCPUs (Intel Xeon).", "r²SCAN+rVV10 single point (80 atoms, 48 k-points): 1.7 min on 16 vCPUs (Intel Xeon).", "Together these used 37 vCPU-minutes."]}}